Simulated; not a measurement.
{"formula": "Cr4AuGaC2", "space_group": "P-6m2", "property": "plasma frequency and Fermi velocity", "method": {"name": "r²SCAN", "program": "The DFT code and BoltzTraP2 26.3.1", "known_error": "In our tests on 28 metals, its plasma frequencies missed the measured ones by 13% in the median and were mostly too high, most of all in the magnets Fe and FeSn, at 1.7 and 2.6 times the measured."}, "notes": ["BoltzTraP2 interpolated the bands from 480 irreducible k-points. The sums over the Fermi surface are at 300 K, without spin–orbit coupling. The plasma frequency is Drude's, unscreened. All electrons are taken to have one mean free path λ, which isn't calculated. Correlations that make electrons heavier are left out.", "These are the figures of the magnetic order that is given, and can change much with that order.", "The remaining notes are on the crystal's structure and ground state.", "r²SCAN puts the magnetic metals Cr, Fe and Co too low in energy beside many of their compounds, so one that has been made can seem unstable, most of all where that element is among its competing phases.", "r²SCAN can give a metal moments that are too large, or that the real one lacks, and can choose the wrong order."], "structure": {"cell": {"a": 2.973, "c": 12.735}, "sites": [["Cr", "2g", 0, 0, 0.336], ["Cr", "2h", "1/3", "2/3", 0.1737], ["Au", "1a", 0, 0, 0], ["Ga", "1d", "1/3", "2/3", 0.5], ["C", "2i", "2/3", "1/3", 0.2548]], "relaxed_in": "r²SCAN", "starting_structure": "a calculated one from the Open Quantum Materials Database"}, "values": {"plasma_frequency_eV": 2.18, "rms_fermi_velocity_1e5_m_per_s": 2.31, "resistivity_times_mean_free_path_1e-16_ohm_m2": 26.8, "lowest_plasma_frequency_eV": 1.18, "highest_plasma_frequency_eV": 2.54, "resistivity_times_mean_free_path_along_best_axis_1e-16_ohm_m2": 19.8, "resistivity_times_mean_free_path_along_worst_axis_1e-16_ohm_m2": 90.5, "spin_polarisation_of_current_percent": 34}, "ground_state": {"method": "r²SCAN", "program": "dft", "energy_above_hull_meV_per_atom": 48, "magnetic_order": "ferrimagnetic"}, "notes_on_the_results": {"notes": ["The plasma frequency is 2.54 eV in the ab plane and 1.18 along c, with a root mean square of 2.18.", "The resistivity times λ is 19.8 × 10⁻¹⁶ Ω m² in the ab plane and 90.5 along c, with a harmonic mean of 26.8.", "The mean plasma frequency is 1.79 eV for the majority spin and 1.25 eV for the minority spin, which add in squares. In these sums the two spins have 0.32 and 0.09 states per eV and atom, with root-mean-square velocities of 2.15 and 2.81 × 10⁵ m/s. With one relaxation time, the current's spin polarisation is 34%, in favour of the majority spin."]}, "run_times": {"this_property": ["r²SCAN single point with band energies, 5 runs (8 atoms, 1,156 k-points, spin-polarised): from 21 s (bands at 90 k-points) to 43 s (bands at 320 k-points) on 16 vCPUs (Intel Xeon), summing to 2.5 min.", "BoltzTraP2, band interpolation and Boltzmann transport, 3 runs (8 atoms, 15 bands): from 8 s (90 irreducible k-points) to 11 s (480 irreducible k-points) on 4 vCPUs (AMD EPYC), summing to 27 s.", "Together these used 42 vCPU-minutes."]}}